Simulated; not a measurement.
{"formula": "CuHfF6", "space_group": "I4/mmm", "property": "altermagnetism and spin splitting", "method": {"name": "r²SCAN+U (U = 3 eV on Cu)", "program": "dft", "known_error": "Its classing of a given order agreed with a second analysis for all 137 antiferromagnets in our tests, so it is as sure as the calculated order and structure."}, "notes": ["These values belong to the calculated collinear order, which may well not be the real one, and another order would have others.", "In the calculated order, spins are opposed in half of the Cu–Cu pairs at 5.63 Å and in half at 5.73 Å. The real crystal's pattern can be another.", "The values leave out spin–orbit coupling.", "The remaining notes are on the crystal's structure and ground state.", "In our tests on five chlorides and bromides, the gap in r²SCAN with a U was up to 1.5 eV too narrow. We have tested no fluoride, whose gap may be several eV too narrow.", "r²SCAN+U can choose the wrong magnetic order, or give one to a crystal that really has none.", "With a U, an order of the d orbitals can distort a crystal far more than it really does."], "structure": {"cell": {"a": 5.734, "c": 7.827}, "sites": [["Cu", "2a", 0, 0, 0], ["Hf", "2b", 0, 0, 0.5], ["F", "4e", 0, 0, 0.2423], ["F", "8h", 0.2546, 0.2546, 0]], "relaxed_in": "r²SCAN+U (U = 3 eV on Cu)", "starting_structure": "a calculated one from the Open Quantum Materials Database"}, "values": {"is_altermagnet": false, "largest_spin_moment_within_a_sphere_μB": 0.85}, "ground_state": {"method": "r²SCAN+U", "program": "dft", "energy_above_hull_meV_per_atom": 39, "magnetic_order": "antiferromagnetic"}, "notes_on_the_results": {"notes": ["It isn't an altermagnet, since a translation takes one spin's atoms to the other's, which makes the two spins' bands the same at every k-point. None of the orders that were searched is one.", "The remaining notes are on the crystal's structure and ground state.", "The crystal's relaxation began in space group Fm-3m with 8 atoms in the primitive cell, and didn't keep that symmetry.", "Another structure of this formula, one built by analogy with a form of CuZrF₆, in space group P-1, lies 7 meV per atom below the crystal."]}}